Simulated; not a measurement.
{"formula": "Cu2HgO4", "space_group": "I4_1/a", "property": "point defect", "of": {"defect": "Cu vacancy"}, "method": {"name": "r²SCAN supercell at one k-point, searched from several starting structures in PBEsol, corrected for its size, and set against HSE06's band edges", "program": "VASP 6.6.1, with our DFT code for the band edges and the permittivity, and pydefect 0.10.1 for the correction"}, "notes": ["Charges from +1 to −3 were calculated, in a supercell of 84 atoms whose images lie 10.2 Å apart. There, at one mean-value k-point, away from Γ, VASP relaxed 36 defect structures with PBEsol, and then, with r²SCAN, the best at each charge that the defect held. A relaxation stops, often at its first step in the second functional, once it is predicted to gain under 4 meV more in the first or 8 meV in the second, and that gain is counted. One that runs out of steps may have up to 50 meV left. The size correction (after Kumagai and Oba) uses a static permittivity of 14.0 to 18.8 by axis, from our DFT code's perturbation theory with r²SCAN. That functional gives this crystal a direct gap of only 0.51 eV, so the permittivity is a rough one, from a coarse k-mesh that avoids the points of high symmetry.", "At a charge of −1 or above, the vacancy's holes can bond the anions around it in many ways. So further starting structures brought those anions together, or moved one towards the empty site. The most promising new structures, if any, were also relaxed in r²SCAN, and count where it finds them clearly lower. A still lower one isn't ruled out."], "caution": "Some of these results are doubtful; see the notes after them.", "values": {"host_band_gap_eV": 1.61, "stable_charges": [1, -1], "further_charges_may_be_stable": true, "transition_levels": [{"charges": "+1/-1", "above_valence_band_eV": 1.43, "below_conduction_band_eV": 0.18}], "formation_energy_with_fermi_level_at_valence_band_top_eV": {"+1": 1.02, "-1": 3.88, "-2": 6.36, "-3": 8.07}, "formation_energy_with_fermi_level_in_mid_gap_eV": 1.83, "growth_for_these_energies": {"chemical_potentials_from_elements_at_0_K_eV": {"Cu": -1.52}, "in_equilibrium_with": ["solid Cu₃O₄ (structure by analogy)", "solid HgO from the Materials Project"]}}, "structure": {"origin_choice": 2, "cell": {"a": 5.762, "c": 9.348}, "sites": [["Cu", "8c", 0, 0, 0], ["Hg", "4b", 0, 0.25, 0.625], ["O", "16f", 0.1367, 0.0211, 0.824]], "relaxed_in": "r²SCAN", "starting_structure": "a calculated one, made by putting other elements into a structure from the Materials Project or the Crystallography Open Database and relaxing it with the learned potential PET-OMat"}, "ground_state": {"method": "r²SCAN", "program": "our DFT code", "energy_above_hull_meV_per_atom": 0, "magnetic_order": "none"}, "notes_on_the_results": {"notes": ["Aligned by the mean electrostatic potential, HSE06's valence-band top lies 0.87 eV below r²SCAN's, and its conduction-band bottom 0.34 eV above r²SCAN's, whose gap is 0.39 eV with the supercell's settings. These values leave out spin–orbit coupling, which narrows the ground state's gap by 0.02 eV. Unless it is said below, a deep level stays put while those edges move, so its depth changes by that edge's shift.", "The level (+1/−1) is where those two charges cross, but the charge 0 may be stable between them, since no state was found that holds its electron, but with a calculated band mass of 3.9 free-electron masses that would be bound too tightly for a hydrogen-like model. The charge of −1 may not be stable at all, since the state at a charge of 0 may lie lower.", "At a charge of −1, its 4 nearest O (at first 1.83 Å away) move by up to 0.2 Å outwards and 0.5 Å inwards, and two O have formed a bond of 1.40 Å. At a charge of +1, its 4 nearest O (at first 1.83 Å away) move by 0.2 to 0.5 Å inwards, and 4 atoms have between them formed 2 O–O bonds of 1.40 Å.", "By these energies the crystal can't form from O₂ at 1000 K and 1 bar (−1.10 eV for O), so the growth that needs the least of that gas is taken, whether or not it is the best.", "These further numbers aren't settled. By r²SCAN's own states, at +1, 0, −1, −2 and −3, (+1/0) lies 0.06 eV inside the conduction band.", "The remaining notes are on the crystal's structure and ground state.", "Learned potentials relaxed some other structures of this formula and put them higher, and DFT didn't calculate them, so one may still be lower.", "In r²SCAN, a gap as narrow as this crystal's is often half the real one, or less."], "on_the_method": {"known_error": "This sort of defect wasn't checked systematically, but donors' levels deeper than 0.1 eV were 0.4 eV from measured ones on average, and anion vacancies' 0.6 eV; formation energies were 0.5 eV off for Schottky and Frenkel pairs, nearly all in halides, and a like calculation of neutral oxygen vacancies was 0.8 eV off."}}, "run_times": {"this_property": ["Our DFT code, r²SCAN single point (14 atoms, 4×4×4 k-mesh): 6 s on 4 vCPUs (Intel Xeon).", "Our DFT code, HSE06 single point with band energies (14 atoms, 5×5×5 k-mesh, bands at 1 k-point): 1.8 min on 16 vCPUs (Intel Xeon).", "Our DFT code, r²SCAN single point with band energies (14 atoms, 5×5×5 k-mesh, bands at 4 k-points): 6 s on 4 vCPUs (Intel Xeon).", "Our DFT code, r²SCAN DFPT permittivity and Born charges with their ground state (14 atoms, 4×4×4 k-mesh): 4.7 min on 16 vCPUs (Intel Xeon).", "Our DFT code, r²SCAN DFPT Γ-point phonons with their ground state (14 atoms, 4×4×4 k-mesh): 16 min on 16 vCPUs (Intel Xeon).", "pydefect, finite-size charge corrections, 34 runs: 2 to 3 s each on 4 vCPUs, summing to 71 s.", "Its runs, timed or not, include those on the perfect crystal, and any on an element, but not those behind its hull of competing phases."]}}